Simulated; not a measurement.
{"formula": "La4SbAsS2", "space_group": "P2/m", "property": "optical response and colour of a metal", "method": {"name": "r²SCAN+rVV10", "program": "dft", "known_error": "In our tests on 21 metals, its reflectance near 633 nm missed the measured one by 4 percentage points in the median, but by 19 to 28 in copper, TiN and AuAl₂, and in an earlier test by 38 in VN."}, "notes": ["The spectrum is that of independent particles, without local fields or spin–orbit coupling. The free electrons' damping isn't calculated, but taken as 0.1 eV. The transitions between bands are smeared by 0.1 eV, and their lifetimes, which would smooth peaks and dips, are left out.", "A reflectance is a flat surface's at normal incidence, and the colour is that of its mirror reflection in daylight. They and ε are means over polarisations. The film is free-standing and has that mean ε, and the sunlight is AM1.5G. The sphere is far smaller than the wavelength, and a value for a range is a mean over photon energy.", "r²SCAN+rVV10 misplaces the f levels of La, so the transitions from or to them are unreliable.", "The lowest plasmon is taken as the first energy at which ε₁ rises through zero with an ε₂ under 2, or under 5 if that zero is sharp. The strongest peak of energy loss can lie far higher."], "structure": {"cell": {"a": 7.433, "b": 4.337, "c": 7.537, "beta": 109.57}, "sites": [["La", "2m", 0.2571, 0, 0.7436], ["La", "2n", 0.2645, 0.5, 0.264], ["Sb", "1a", 0, 0, 0], ["As", "1f", 0, 0.5, 0.5], ["S", "1e", 0.5, 0.5, 0], ["S", "1g", 0.5, 0, 0.5]], "relaxed_in": "r²SCAN+rVV10", "starting_structure": "a calculated one from the Alexandria database"}, "values": {"unscreened_plasma_energy_of_free_electrons_eV": 3.52, "least_unscreened_plasma_energy_over_polarisations_eV": 3.34, "polarisation_of_plasmon_and_onset": "in the direction in which the crystal conducts best", "lowest_plasmon_eV": 1.39, "interband_onset_eV": null, "width_of_clear_window_above_plasmon_eV": 0.0, "reflectance_percent": {"450 nm": 30, "550 nm": 27, "633 nm": 24, "650 nm": 23}, "permittivity_at_633_nm": {"ε1": 6.7, "ε2": 4.1}, "interband_ε2": {"0.5 eV": 18, "0.75 eV": 6.3, "1 eV": 3.2, "1.25 eV": 1.7, "1.5 eV": 1.2, "2 eV": 4.2, "3 eV": 6.7, "5 eV": 6.8}, "colour_CIELAB": {"L*": 59, "a*": -3, "b*": -4, "C*": 5}, "sunlight_absorbed_by_an_opaque_piece_percent": 62, "daylight_through_a_10_nm_film_percent": 56, "width_of_hyperbolic_range_eV": 0.0, "absorption_of_a_small_sphere_in_water_um2_per_um3": {"400 to 700 nm": 11, "700 to 1350 nm": 18}, "mean_interband_ε2_from_800_to_2500_nm": 4.6}, "ground_state": {"method": "r²SCAN+rVV10", "program": "dft", "energy_above_hull_meV_per_atom": 34, "magnetic_order": "none"}, "notes_on_the_results": {"notes": ["The free electrons' plasma energy is 3.52 eV (3.8 perpendicular to the bc plane, 3.4 along c and 3.3 along b). The plasmon is given for light polarised in the direction in which the crystal conducts best. With the transitions between bands, the lowest plasmon lies at 1.39 eV, where that polarisation's ε₁ rises through zero and ε₂, with the free electrons' part, is 1.6.", "Up to 8 eV, the mean ε₂ of the transitions between bands has a local peak of 7.9 at 6.1 eV. For light polarised in the direction in which the crystal conducts best, the ε₂ of the transitions between bands is already over 1 at 0.3 eV, the lowest energy that is looked at, so no onset is given. It is over 1 at the plasmon, so no clear window, in which it would stay under 1, opens there.", "At 633 nm, depending on the polarisation, the reflectance runs from 23 to 26%, a contrast of 2 points by the unrounded values.", "Between 0.5 and 5 eV, a small sphere of it in water absorbs with its most prominent peak at 1.23 eV, where its cross-section for each volume is 54 μm² per μm³ and ε is −3.1 + 2.1i for the polarisation that absorbs most. The sphere's plasmon needs ε₁ near −3.5 and a small ε₂.", "From 6.58 eV to 6.96 eV, ε₁ is negative for one polarisation and positive for another. But to count as hyperbolic it has to be larger in size than ε₂ in both, and no such range is 0.05 eV wide. Within that stretch it comes nearest at 6.79 eV, where ε is −1.1 + 7.4i along b and 1.1 + 7.3i nearly perpendicular to the bc plane."]}, "run_times": {"this_property": ["r²SCAN+rVV10 single point with independent-particle optics (8 atoms, 250 k-points, 155 bands, k·p interpolation between the k-points): 40 s on 16 vCPUs (AMD EPYC)."]}}